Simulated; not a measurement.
{"formula": "RbV(HPO3)2", "space_group": "Cmc2_1", "property": "effective masses", "method": {"name": "r²SCAN+U without spin–orbit coupling or phonons, as the bare bands' conductivity masses, averaged over each edge's carriers at 300 K", "program": "The DFT code and BoltzTraP2 26.3.1"}, "notes": ["A carrier's mass is the harmonic mean over directions.", "The distance to the next band is the least at one k-point, among the states within 0.1 eV of the edge.", "A density-of-states mass is that of one band with both spins which would hold as many carriers.", "The moments are held in their order, which a real crystal may have lost at 300 K. Another order, even of nearly the same energy, can halve or double a heavy mass.", "Values are capped at 50 mₑ. A heavier mass is only rough, and the interpolation's noise can make it far too light.", "These masses can depend strongly on the U, and with the same U two codes differed by a quarter in one of our tests. Real carriers in such a crystal may hop as small polarons, which are left out.", "Coordinates of k are in the reciprocal axes of the conventional cell.", "The remaining notes are on the crystal's structure and ground state.", "In our tests on oxides, the gap in r²SCAN with a U missed measured ones by 0.5 eV on average, and was about as often too wide as too narrow.", "r²SCAN+U can choose the wrong magnetic order, or give one to a crystal that really has none.", "With a U, an order of the d orbitals can distort a crystal far more than it really does."], "caution": "Some of these results are doubtful; see the notes after them.", "values": {"electron_mass_mₑ": 4.2, "electron_masses_by_direction_mₑ": {"along a": 1.5, "along c": "over 50", "along b": "over 50"}, "electron_density_of_states_mass_mₑ": 7.0, "effective_density_of_conduction_states_at_300_K_per_cm3": 4.7e+20, "conduction_bottom_at": "Γ", "distance_to_the_next_conduction_band_of_its_spin_eV": 0.0, "distance_to_the_conduction_bottom_of_the_other_spin_eV": 1.28, "hole_mass_mₑ": 3.4, "hole_masses_by_direction_mₑ": {"along b": 2.0, "along a": 2.6, "along c": "over 50"}, "hole_density_of_states_mass_mₑ": 3.6, "effective_density_of_valence_states_at_300_K_per_cm3": 1.7e+20, "valence_top_at": "zone-boundary point k = (0, 1, 0)", "distance_to_the_next_valence_band_of_its_spin_eV": 0.0, "distance_to_the_valence_top_of_the_other_spin_eV": 1.63}, "structure": {"cell": {"a": 5.333, "b": 9.34, "c": 12.702}, "sites": [["Rb", "4a", 0, 0.1642, 0], ["V", "4a", 0, 0.1682, 0.2944], ["H", "4a", 0, 0.1671, 0.5598], ["H", "4a", 0, 0.498, 0.7391], ["P", "4a", 0, 0.1661, 0.6702], ["P", "4a", 0, 0.4977, 0.8486], ["O", "4a", 0, 0.0095, 0.7011], ["O", "4a", 0, 0.3476, 0.3879], ["O", "8b", 0.2354, 0.4177, 0.8868], ["O", "8b", 0.2377, 0.2461, 0.7015]], "relaxed_in": "r²SCAN+U (U = 1 eV on V)", "starting_structure": "a calculated one from the Materials Cloud three-dimensional crystals database, as copied in the data set Massive Atomic Diversity"}, "ground_state": {"method": "r²SCAN+U", "program": "dft", "energy_above_hull_meV_per_atom": 0, "magnetic_order": "ferromagnetic", "kind_of_order_is_decided_in_this_method": false}, "notes_on_the_results": {"notes": ["The conduction band comes within 0.02 eV of its bottom at the zone-boundary point k = (0, 1, 0) too.", "Electrons, whose edge lies at Γ: 1.46 mₑ along a, 75 along c and 78 along b, with a harmonic mean of 4.21. Their band comes within 0.02 eV of that edge at the zone-boundary point k = (0, 1, 0), where the gap counts as direct. Their density-of-states mass, that of one band with both spins which would hold as many carriers as all their valleys do, is 7.04 mₑ. At the edge's own wavevector, the next band of its spin lies 0.01 eV higher. Among the states within 0.1 eV of the edge, that vertical distance falls to zero. The other spin's edge lies about 1.28 eV higher.", "Holes, whose edge lies at the zone-boundary point k = (0, 1, 0): 2.02 mₑ along b, 2.58 along a and 1400 along c, with a harmonic mean of 3.40. Their density-of-states mass, that of one band with both spins which would hold as many carriers as all their valleys do, is 3.63 mₑ. Two bands of one spin meet at the edge. The other spin's edge lies about 1.63 eV lower.", "The gap of these bands, 1.28 eV, is well under HSE06's, 2.95, but HSE06 can overstate the gaps of such compounds, so either may be the nearer.", "The remaining notes are on the crystal's structure and ground state.", "The crystal's relaxation began in space group P6_3mc with 24 atoms in the primitive cell, and didn't keep that symmetry.", "The magnetic order is undecided, since the lowest states are too close to rank with confidence.", "The gap depends on the order: in r²SCAN+U and on the same k-points, another state, with opposed spins and no net moment, has a gap that is 0.32 eV wider."], "on_the_method": {"known_error": "We have no test on magnets or on bands as narrow as its electrons' and holes', whose masses depend strongly on the functional and the U, and whose real carriers often hop as small polarons."}}, "run_times": {"this_property": ["r²SCAN+U single point with band energies, 4 runs (24 atoms, 128 k-points, spin-polarised): from 36 s (bands at 42 k-points) to 94 s (bands at 320 k-points) on 16 vCPUs (AMD EPYC), summing to 4.4 min.", "BoltzTraP2, band interpolation and Boltzmann transport (24 atoms, 6 bands, 158 irreducible k-points): 3 s on 4 vCPUs (AMD EPYC).", "Together these used 70 vCPU-minutes."]}}